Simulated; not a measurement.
{"formula": "FrKHfO3", "space_group": "Cmcm", "property": "electric field gradients and quadrupole couplings", "method": {"name": "r²SCAN", "program": "dft", "known_error": "In our tests on 74 crystals, 83 quadrupole couplings of various elements lay typically 10% from the measured ones, and within 25% four times in five, though small ones can be far off."}, "notes": ["The gradients are for atoms at rest. Vzz is the tensor's principal value of largest size. A coupling is the size of eQVzz/h, for the isotope's tabulated quadrupole moment Q (Stone, IAEA, INDC(NDS)-0833, 2021). A site's number counts its element's sites in the structure's order.", "Spin–orbit coupling is left out, which can move the gradients at and beside Hf. In our tests it moved some heavy elements' by next to nothing, and Bi's in Bi₂Se₃ by over half.", "We haven't compared a gradient at Fr with measurement, so the known error doesn't cover it.", "The remaining notes are on the crystal's structure and ground state.", "Nearly all the compounds of Fr from which the hull is built are copies of like elements' compounds, so a missing competing phase is likelier than usual.", "The gap in r²SCAN is typically 20 to 30% too narrow, by our tests."], "structure": {"cell": {"a": 6.527, "b": 12.503, "c": 5.966}, "sites": [["Fr", "4c", 0, 0.2377, 0.25], ["K", "4c", 0, 0.9182, 0.25], ["Hf", "4c", 0, 0.5488, 0.25], ["O", "4c", 0, 0.7015, 0.25], ["O", "8e", 0.298, 0, 0]], "relaxed_in": "r²SCAN", "starting_structure": "a guess, made by putting other elements into another crystal's structure, with its cell estimated from like compounds, by learned potentials and a fit to DFT's volumes"}, "values": {"sites": {"Fr": {"Vzz_1e21_V_per_m2": 27.6, "asymmetry": 0.45}, "K": {"Vzz_1e21_V_per_m2": -2.18, "asymmetry": 0.44, "Vzz_axis": "along a", "isotope": "39K", "quadrupole_coupling_size_MHz": 3.18, "highest_NQR_line_MHz": 1.64}, "Hf": {"Vzz_1e21_V_per_m2": -16.8, "asymmetry": 0.76, "isotope": "177Hf", "quadrupole_coupling_size_MHz": 1370, "highest_NQR_line_MHz": 275}, "O1": {"Vzz_1e21_V_per_m2": 1.19, "asymmetry": 0.78, "isotope": "17O", "quadrupole_coupling_size_MHz": 0.737, "highest_NQR_line_MHz": 0.202}, "O2": {"Vzz_1e21_V_per_m2": -1.33, "asymmetry": 0.76, "isotope": "17O", "quadrupole_coupling_size_MHz": 0.823, "highest_NQR_line_MHz": 0.226}}}, "ground_state": {"method": "r²SCAN", "program": "dft", "energy_above_hull_meV_per_atom": 0, "magnetic_order": "none"}, "notes_on_the_results": {"notes": ["The remaining notes are on the crystal's structure and ground state.", "The crystal's relaxation began in space group C2/c with 12 atoms in the primitive cell, and ended within 0.03 Å of the higher symmetry of space group Cmcm."]}, "run_times": {"this_property": ["r²SCAN single point with electric field gradients (12 atoms, 160 k-points): 43 s on 4 vCPUs (Intel Xeon)."]}}